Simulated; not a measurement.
{"formula": "Fe3Pd5", "space_group": "Cmmm", "property": "magnetic moments under pressure", "method": {"name": "r²SCAN, from cells of slightly less and more volume with the shape and atoms relaxed, at 0 K", "program": "dft", "known_error": "In our tests of r²SCAN on three strongly magnetic metals, the net moment's fall with pressure was within 12% of the measured one in two of them, but three times too small in YFe₂, and in 29 crystals whose d ln m/d ln V was 1 or more, another meta-GGA found no magnetic order in half, and typically differed by a factor of two in the rest."}, "notes": ["The remaining notes are on the crystal's structure and ground state.", "r²SCAN puts the magnetic metals Cr, Fe and Co too low in energy beside many of their compounds, so one that has been made can seem unstable, most of all where that element is among its competing phases.", "r²SCAN can give a metal moments that are too large, or that the real one lacks, and can choose the wrong order."], "caution": "The crystal's structure or ground state is in some doubt; see the notes after the results.", "values": {"log_moment_slope_with_log_volume": 0.28, "hydrostatic_bulk_modulus_GPa": 179}, "structure": {"cell": {"a": 7.594, "b": 7.77, "c": 3.816}, "sites": [["Fe", "2a", 0, 0, 0], ["Fe", "4j", 0, 0.2532, 0.5], ["Pd", "2b", 0.5, 0, 0], ["Pd", "4e", 0.25, 0.25, 0], ["Pd", "4h", 0.2368, 0, 0.5]], "relaxed_in": "r²SCAN", "starting_structure": "a calculated one, made by putting other elements into a structure from the Materials Project or the Crystallography Open Database and relaxing it with the learned potential PET-OMat"}, "ground_state": {"method": "r²SCAN", "program": "dft", "energy_above_hull_meV_per_atom": 18, "magnetic_order": "ferromagnetic"}, "notes_on_the_results": {"notes": ["With 2% less and more volume (steps of 0.02 in ln V), and the shape and atoms relaxed, in the same magnetic order, the pressure changes by +3.77 and −3.40 GPa, which is a bulk modulus of 179 GPa. Each 1% of volume changes a by 0.34%, b by 0.37% and c by 0.30%.", "The integral of the spin density's size, which is 1.58 μB per atom, changes by −0.57% when squeezed and by +0.54% when stretched, so d ln m/d ln V is 0.28. The net moment changes by −0.068 and +0.066 μB per formula unit.", "The remaining notes are on the crystal's structure and ground state.", "Another structure of this formula, one from Alexandria in space group P4/mmm, lies 14 meV per atom below the crystal."]}, "run_times": {"this_property": ["r²SCAN relaxation in a fixed cell, 6 runs (8 atoms, 800 k-points, spin-polarised): from 19 s (1 step) to 27 s (3 steps) on 16 vCPUs (AMD EPYC), summing to 2.4 min."]}}